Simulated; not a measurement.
{"formula": "Ti2Ru5GeB2", "space_group": "P4/mbm", "property": "orbital make-up of the electronic states", "method": {"name": "r²SCAN, with Löwdin's projections of the states", "program": "our DFT code", "known_error": "In our tests on 61 crystals, our DFT code and VASP agreed within 0.05 eV on a centre and 1 point on a share nine times in ten, but another choice of orbitals often changes a share by 10 to 60% of itself, and typically moves a centre by 0.1 eV, or by 0.3 for an early metal's d and 0.7 for a metal's p."}, "notes": ["Our DFT code projects the states on free atoms' orbitals, made orthogonal by Löwdin's method, and our own script averages over energy, so counts and shares are approximate.", "A shell's centre is the mean energy of the middle 80% of its filled states, over all its element's atoms, and its marks are the means around their 10% and 90% points. Its count includes its share of the bonds, so a formally empty shell has one too.", "Energies are from the Fermi level, and states are counted down to −12 eV, or −17 for Ti 3d, Ge 4s, Ge 4p and B 2p. A shell may have gaps between its marks, so its centre is a mean and needn't be a level. Weight in a distant band can pull a mark far out, and the centre too.", "Densities of states are of both spins, and are converged to about 5%, except beside narrow peaks and in dips. Those at the Fermi level are averaged over about 0.1 eV, so beside a steep edge they take in its tail.", "The rest of the states lies in shells that aren't named, such as most elements' outer s, or in no orbital, as between the atoms. Most metals' empty p shells aren't projected on, so their neighbours' counts and shares take in part of that weight."], "values": {"filled_shells": {"Ti 3d": {"electrons_per_atom": 2.7, "centre_eV": -2.12, "lower_mark_eV": -4.8, "upper_mark_eV": -0.4}, "Ru 4d": {"electrons_per_atom": 7.3, "centre_eV": -2.8, "lower_mark_eV": -5.7, "upper_mark_eV": -0.7}, "Ge 4s": {"electrons_per_atom": 1.2, "centre_eV": -9.88, "lower_mark_eV": -11.4, "upper_mark_eV": -6.0}, "Ge 4p": {"electrons_per_atom": 2.8, "centre_eV": -4.22, "lower_mark_eV": -6.9, "upper_mark_eV": -1.4}, "B 2p": {"electrons_per_atom": 2.4, "centre_eV": -4.31, "lower_mark_eV": -6.1, "upper_mark_eV": -1.5}}, "states_at_the_fermi_level_per_eV_per_atom": 0.44, "mean_states_per_eV_per_atom_in_ranges_from_the_fermi_level": {"−1.5 to 0 eV": 0.89, "−0.3 to 0 eV": 0.54, "0 to 0.3 eV": 0.35, "0 to 1.5 eV": 0.41}, "shares_at_the_fermi_level_percent": {"Ru 4d": 64, "Ti 3d": 20, "B 2p": 4, "Ge 4p": 3, "the rest": 10}, "states_at_the_fermi_level_per_eV_per_atom_of_its_element": {"Ti 3d": 0.43, "Ru 4d": 0.57, "Ge 4s": 0.006, "Ge 4p": 0.11, "B 2p": 0.079}}, "structure": {"cell": {"a": 9.15, "c": 2.972}, "sites": [["Ti", "4g", 0.1745, 0.6745, 0], ["Ru", "2c", 0, 0.5, 0.5], ["Ru", "8j", 0.0725, 0.2122, 0.5], ["Ge", "2a", 0, 0, 0], ["B", "4g", 0.3751, 0.8751, 0]], "relaxed_in": "r²SCAN", "starting_structure": "a calculated one from the Alexandria database"}, "ground_state": {"method": "r²SCAN", "program": "our DFT code", "energy_above_hull_meV_per_atom": 0, "magnetic_order": "none"}, "notes_on_the_results": {"notes": ["Within 1.5 eV of the Fermi level the density of states, per eV and atom and averaged over about 0.1 eV, is highest (1.33) at the upper end of that range. Within 1.5 eV of the Fermi level it is lowest (0.23) at +1.00 eV."]}, "run_times": {"this_property": ["Our DFT code, r²SCAN single point with density of states (20 atoms, 192 k-points, 1,078-point k-mesh for the density of states): 59 s on 16 vCPUs (Intel Xeon)."]}}